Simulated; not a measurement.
{"formula": "La2Pd4Ga5", "space_group": "Fmmm", "property": "electric field gradients and quadrupole couplings", "method": {"name": "r²SCAN", "program": "our DFT code", "known_error": "In our tests on 74 crystals, 83 quadrupole couplings of various elements lay typically 10% from the measured ones, and within 25% four times in five, though small ones can be far off."}, "notes": ["The gradients are for atoms at rest. Vzz is the tensor's principal value of largest size. A coupling is the size of eQVzz/h, for the isotope's tabulated quadrupole moment Q (Stone, IAEA, INDC(NDS)-0833, 2021). A site's number counts its element's sites in the structure's order.", "The gradient at Pd is what is left of large parts that cancel. In our repeats of gradients over 0.3 × 10²¹ V/m² that passed our other checks, our DFT code's and VASP's sizes differed by over a quarter at 3 of 36 sites of Pd and 12 of 55 of Pt."], "caution": "Some of these results are doubtful; see the notes after them.", "structure": {"cell": {"a": 5.496, "b": 9.46, "c": 16.294}, "sites": [["La", "8i", 0, 0, 0.3698], ["Pd", "16m", 0, 0.1581, 0.1315], ["Ga", "4a", 0, 0, 0], ["Ga", "8e", 0.25, 0.25, 0], ["Ga", "8f", 0.25, 0.25, 0.25]], "relaxed_in": "r²SCAN", "starting_structure": "a guess, made by putting other elements into a known structure and scaling its cell"}, "values": {"sites": {"La": {"Vzz_1e21_V_per_m2": 13.0, "asymmetry": 0.17, "isotope": "139La", "quadrupole_coupling_size_MHz": 65.0, "highest_NQR_line_MHz": 13.9}, "Pd": {"Vzz_1e21_V_per_m2": -3.24, "asymmetry": 0.49, "isotope": "105Pd", "quadrupole_coupling_size_MHz": 51.6, "highest_NQR_line_MHz": 14.8}, "Ga1": {"Vzz_1e21_V_per_m2": -8.14, "asymmetry": 0.14, "Vzz_axis": "along c", "isotope": "69Ga", "quadrupole_coupling_size_MHz": 33.7, "highest_NQR_line_MHz": 16.9}, "Ga2": {"Vzz_1e21_V_per_m2": -4.46, "asymmetry": 0.6, "Vzz_axis": "along c", "isotope": "69Ga", "quadrupole_coupling_size_MHz": 18.4, "highest_NQR_line_MHz": 9.74}, "Ga3": {"Vzz_1e21_V_per_m2": -8.91, "asymmetry": 0.52, "Vzz_axis": "along c", "isotope": "69Ga", "quadrupole_coupling_size_MHz": 36.8, "highest_NQR_line_MHz": 19.2}}}, "ground_state": {"method": "r²SCAN", "program": "our DFT code", "energy_above_hull_meV_per_atom": 42, "magnetic_order": "none"}, "notes_on_the_results": {"notes": ["By Löwdin's projections, Ga1's p orbital along the axis of Vzz holds 0.92 electrons, and the two across it 0.71 each on average; Ga2's p orbital along the axis of Vzz holds 0.84 electrons, and the two across it 0.71 each on average; Ga3's p orbital along the axis of Vzz holds 0.85 electrons, and the two across it 0.70 each on average. These counts move charge from anions to cations, so they compare only between sites with like neighbours, and to about 0.03 electron. In our tests such counts followed large changes of a gradient, but not always those of about 10%.", "At La and Pd, a coarser mesh of k-points may change the gradient by up to a quarter, or by 0.04 × 10²¹ V/m² where it is small."]}, "run_times": {"this_property": ["Our DFT code, r²SCAN single point with electric field gradients (11 atoms, 1,029 k-points): 25 s on 16 vCPUs (Intel Xeon).", "Our DFT code, r²SCAN single point with electric field gradients (11 atoms, 396 k-points): 32 s on 4 vCPUs (Intel Xeon).", "Our DFT code, r²SCAN single point (11 atoms, 396 k-points): 78 s on 4 vCPUs (Intel Xeon).", "Together these used 14 vCPU-minutes."]}}